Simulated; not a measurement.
{"formula": "KScO2", "space_group": "R-3m", "property": "lattice thermal conductivity", "of": {"temperature_K": 600}, "method": {"name": "the phonons' Boltzmann equation with three-phonon, four-phonon and isotope scattering, and wave-like tunnelling between branches, on forces from r²SCAN", "program": "The DFT code, phono3py 4.13 and FourPhonon 1.3, with our own scripts for the force constants", "known_error": "In our test of r²SCAN near 300 K on 7 crystals with such strongly damped phonons, it was typically a factor of 1.4 from the measured value, and mostly too low."}, "notes": ["The crystal is taken as perfectly ordered, and any mixing of its elements on one kind of site, as in a solid solution, would usually lower the conductivity, and greatly if their masses differ widely.", "The conductivity is a mean over directions, for the perfect lattice as it is at 0 K, whether or not that survives to this temperature.", "The force constants were fitted to the forces in 108 randomly displaced supercells, with Born charges found by perturbation theory with r²SCAN.", "The strongest bonds set the cubic forces' share, which says little of a loosely held atom.", "The carriers' medians are weighted by the heat that each mode carries, and that of the free path needn't be the product of the other two. These medians follow whichever modes still carry the heat, so more scattering can raise them.", "Branches are counted from the lowest at each wavevector.", "The phonons' mesh has 3,969 wavevectors, and a listed mode's share of the heat is that of all its equivalent wavevectors together. The modes nearest Γ also stand for the longer waves that the mesh misses, so their shares, and those of the lowest frequencies, depend on the mesh.", "Tunnelling between branches is in the conductivity, and is left out of the shares of the heat and of the medians.", "The grains' walls are taken to scatter every phonon. The values by axis within one grain have the bulk crystal's tunnelling.", "Wavevectors q are in the reciprocal axes of the conventional cell.", "The remaining notes are on the crystal's structure and ground state.", "The gap in r²SCAN is typically 20 to 30% too narrow, by our tests."], "caution": "Some of these results are doubtful; see the notes after them.", "values": {"conductivity_W_per_m_K": 4.7, "conductivity_by_axis_W_per_m_K": {"a": 5.3, "b": 5.3, "c": 3.4}, "isotopically_pure_conductivity_W_per_m_K": 4.7, "conductivity_in_100_nm_grains_W_per_m_K": 3.9, "conductivity_by_axis_within_one_100_nm_grain_W_per_m_K": {"a": 4.6, "b": 4.6, "c": 2.6}, "frequency_below_which_heat_is_carried_in_100_nm_grains_cm-1": {"50%": 138, "90%": 347}, "percent_of_heat_by_the_lowest_three_branches_in_100_nm_grains": 60, "lattice_thermal_diffusivity_mm2_per_s": 1.6, "isochoric_heat_capacity_MJ_per_m3_K": 2.88, "heat_carriers": {"median_free_path_nm": 6.4, "median_speed_km_per_s": 4.0, "median_lifetime_ps": 1.8, "percent_of_heat_capacity_that_carries_half_the_heat": 2.5}, "frequency_below_which_heat_is_carried_cm-1": {"50%": 119, "90%": 311}, "percent_of_heat_by_frequency_cm-1": {"0 to 50": 19, "50 to 100": 24, "100 to 150": 20, "150 to 200": 14, "200 to 250": 6, "250 to 300": 6, "300 to 350": 3, "350 to 400": 3, "400 to 450": 3, "over 450": 3}, "percent_of_heat_by_branch": {"1": 18, "2": 25, "3": 23, "4": 7, "5": 12, "6": 6, "7 to 12": 10}, "modes_that_carry_the_most_heat": [{"branch": 3, "at": "q = (1/21, 0, 0)", "equivalent_wavevectors": 6, "frequency_cm-1": 47, "speed_km_per_s": 7.9, "lifetime_ps": 16, "percent_of_heat": 4.7}, {"branch": 2, "at": "q = (1/21, 0, 0)", "equivalent_wavevectors": 6, "frequency_cm-1": 28, "speed_km_per_s": 4.8, "lifetime_ps": 24, "percent_of_heat": 2.6}, {"branch": 2, "at": "q = (1/21, 0, 1/3)", "equivalent_wavevectors": 6, "frequency_cm-1": 42, "speed_km_per_s": 4.9, "lifetime_ps": 23, "percent_of_heat": 2.3}, {"branch": 2, "at": "q = (0, 1/21, 1/3)", "equivalent_wavevectors": 6, "frequency_cm-1": 42, "speed_km_per_s": 4.9, "lifetime_ps": 23, "percent_of_heat": 2.3}, {"branch": 1, "at": "q = (1/21, 0, 1/3)", "equivalent_wavevectors": 6, "frequency_cm-1": 35, "speed_km_per_s": 4.2, "lifetime_ps": 28, "percent_of_heat": 2.1}, {"branch": 3, "at": "q = (0, 0, 1/3)", "equivalent_wavevectors": 2, "frequency_cm-1": 47, "speed_km_per_s": 7.7, "lifetime_ps": 18, "percent_of_heat": 1.9}, {"branch": 3, "at": "q = (0, 1/21, 1/3)", "equivalent_wavevectors": 6, "frequency_cm-1": 59, "speed_km_per_s": 6.8, "lifetime_ps": 7.4, "percent_of_heat": 1.5}, {"branch": 1, "at": "q = (1/21, 1/21, 1/3)", "equivalent_wavevectors": 12, "frequency_cm-1": 52, "speed_km_per_s": 4.3, "lifetime_ps": 8.8, "percent_of_heat": 1.1}], "heat_capacity_weighted_anharmonic_linewidth_percent_of_frequency": 4.6, "cubic_forces_at_classical_thermal_displacements_percent_of_harmonic": 22, "four_phonon_percent_of_heat_carrying_phonons_scattering": 13, "tunnelling_percent_of_conductivity": 7}, "structure": {"cell": {"a": 3.213, "c": 18.314}, "sites": [["K", "3a", 0, 0, 0], ["Sc", "3b", 0, 0, 0.5], ["O", "6c", 0, 0, 0.226]], "relaxed_in": "r²SCAN", "starting_structure": "a calculated one from the Materials Project"}, "ground_state": {"method": "r²SCAN", "program": "dft", "energy_above_hull_meV_per_atom": 0, "magnetic_order": "none"}, "notes_on_the_results": {"notes": ["The conductivity would be 16% higher without four-phonon scattering, and 2% lower in the relaxation-time approximation.", "Our own correction for the longest sound waves, which phono3py's mesh samples poorly, gives 8% of the conductivity.", "Tunnelling isn't calculated again for the mean values without four-phonon scattering, with one isotope of each element and in grains, but is held at 0.34 W/(m K).", "By the fitted force constants, the lowest optical mode at Γ is 129 cm⁻¹, moving the atoms mostly perpendicular to c, with 65% of its kinetic energy on K and 29% on Sc; and the lowest mode of the waves that double the cell, at q = (0, 0, 3/2), is 80 cm⁻¹, moving the atoms mostly perpendicular to c, with 68% of its kinetic energy on Sc and 32% on O.", "At 600 K its phonons are strongly damped. Heat then also shifts their frequencies, which is left out, and can change the value by a third or more.", "A separate calculation of its harmonic spectrum, by frozen waves, found no imaginary mode at its own wavevectors."]}, "run_times": {"this_property": ["Drawing of randomly displaced supercells: 1 s on 4 vCPUs (AMD EPYC).", "r²SCAN single point, 112 runs: from 6 s (16 atoms, 2×2×2 k-mesh) to 32 s (32 atoms, 18 k-points) on 4 vCPUs (AMD EPYC), summing to 23 min.", "r²SCAN DFPT permittivity and Born charges with their ground state (4 atoms, 196 k-points, further k-points of its own for the field's response): 10 s on 4 vCPUs (AMD EPYC).", "phono3py and FourPhonon, phonon Boltzmann transport with three-phonon scattering and randomly sampled four-phonon processes, after a fit of force constants to given forces (4 atoms, 3,969 three-phonon q-points): 4.7 min on 16 vCPUs (Intel Xeon).", "Together these used 2.8 vCPU-hours."]}}